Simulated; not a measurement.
{"formula": "Mg6MnPt5", "space_group": "Immm", "property": "orbital make-up of the electronic states", "method": {"name": "r²SCAN, with Löwdin's projections of the states", "program": "our DFT code", "known_error": "In our tests on 61 crystals, our DFT code and VASP agreed within 0.05 eV on a centre and 1 point on a share nine times in ten, but another choice of orbitals often changes a share by 10 to 60% of itself, and typically moves a centre by 0.1 eV, or by 0.3 for an early metal's d and 0.7 for a metal's p."}, "notes": ["Our DFT code projects the states on free atoms' orbitals, made orthogonal by Löwdin's method, and our own script averages over energy, so counts and shares are approximate.", "A shell's centre is the mean energy of the middle 80% of its filled states, over all its element's atoms, and its marks are the means around their 10% and 90% points. Its count includes its share of the bonds, so a formally empty shell has one too.", "Energies are from the Fermi level, and states are counted down to −12 eV. A shell may have gaps between its marks, so its centre is a mean and needn't be a level. Weight in a distant band can pull a mark far out, and the centre too.", "Densities of states are of both spins, and are converged to about 5%, except beside narrow peaks and in dips. Those at the Fermi level are averaged over about 0.1 eV, so beside a steep edge they take in its tail.", "These states are calculated without spin–orbit coupling, which would split Pt 5d.", "The remaining notes are on the crystal's structure and ground state.", "r²SCAN can give a metal moments that are too large, or that the real one lacks, and can choose the wrong order."], "caution": "Some of these results are doubtful; see the notes after them.", "structure": {"cell": {"a": 4.203, "b": 7.172, "c": 12.577}, "sites": [["Mg", "4g", 0, 0.2712, 0], ["Mg", "8l", 0, 0.2375, 0.329], ["Mn", "2b", 0, 0.5, 0.5], ["Pt", "2c", 0.5, 0.5, 0], ["Pt", "4i", 0, 0, 0.1526], ["Pt", "4j", 0.5, 0, 0.3258]], "relaxed_in": "r²SCAN", "starting_structure": "a calculated one from the Alexandria database"}, "values": {"filled_shells": {"Mn 3d": {"electrons_per_atom": 5.6, "centre_eV": -3.41, "lower_mark_eV": -4.6, "upper_mark_eV": -1.6}, "Pt 5d": {"electrons_per_atom": 9.4, "centre_eV": -3.38, "lower_mark_eV": -4.9, "upper_mark_eV": -2.0}}, "states_at_the_fermi_level_per_eV_per_atom": 0.24, "mean_states_per_eV_per_atom_in_ranges_from_the_fermi_level": {"−1.5 to 0 eV": 0.31, "−0.3 to 0 eV": 0.24, "0 to 0.3 eV": 0.25, "0 to 1.5 eV": 0.35}, "shares_at_the_fermi_level_percent": {"Pt 5d": 19, "Mn 3d": 12, "the rest": 69}, "states_at_the_fermi_level_per_eV_per_atom_of_its_element": {"Mn 3d": 0.33, "Pt 5d": 0.11}}, "ground_state": {"method": "r²SCAN", "program": "our DFT code", "energy_above_hull_meV_per_atom": 33, "magnetic_order": "ferromagnetic"}, "notes_on_the_results": {"notes": ["Within 1.5 eV of the Fermi level the density of states, per eV and atom and averaged over about 0.1 eV, is highest (0.52) at +1.40 eV. Within 1.5 eV of the Fermi level it is lowest (0.24) at the Fermi level.", "The rest of the states lies in shells that aren't named, such as most elements' outer s, or in no orbital, as between the atoms. At the Fermi level it is so large that the named shells are a poor description. Most metals' empty p shells aren't projected on, so their neighbours' counts and shares take in part of that weight."]}, "run_times": {"this_property": ["Our DFT code, r²SCAN single point with density of states, 2 runs (12 atoms, 17×17×17 k-mesh for the density of states, spin-polarised): 3.4 min (9×9×9 k-mesh) and 6.2 min (14×14×14 k-mesh) on 16 vCPUs (Intel Xeon)."]}}